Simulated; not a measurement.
{"formula": "Cs2HgSiF6", "space_group": "Fm-3m", "property": "refractive index and optical absorption", "method": {"name": "r²SCAN by independent particles, moved to HSE06's gap, without excitons, local fields, phonons or spin–orbit coupling", "program": "dft", "known_error": "In our tests on 54 crystals with direct gaps over 1.2 eV, it missed the refractive index measured below the gap by 3% on average, while Abbe numbers were about a quarter too high, and absorption near the edge was often only half the measured."}, "notes": ["The onsets rest on HSE06's gap, which is too narrow in such halides, and leave out excitons, which lower a real edge and so take back part of that error. In our tests on five, that gap lay from 1.5 eV under the measured edge of absorption to 0.3 above it.", "Coordinates of k are in the reciprocal axes of the conventional cell.", "The remaining notes are on the crystal's structure and ground state.", "The gap of a halide in r²SCAN is typically 25 to 35% too narrow, by our tests.", "With spin–orbit coupling a gap in r²SCAN is usually too narrow, so it needn't be nearer the real one than the gap without."], "caution": "Some of these results are doubtful; see the notes after them.", "values": {"refractive_index_at_long_wavelengths": 1.6, "electronic_permittivity": 2.56, "refractive_index_at_589_nm": 1.63, "abbe_number": 34, "onset_of_direct_absorption_at_1_per_μm_eV": 5.7, "onset_above_band_gap_eV": 0.09, "onset_of_direct_absorption_at_10_per_μm_eV": 5.72, "direct_absorption_at_589_nm_per_μm": 0, "efficiency_of_an_ideal_solar_cell_0.5_μm_thick_by_direct_absorption_percent": 0.0}, "structure": {"cell": {"a": 9.345}, "sites": [["Cs", "8c", 0.25, 0.25, 0.25], ["Hg", "4a", 0, 0, 0], ["Si", "4b", 0.5, 0.5, 0.5], ["F", "24e", 0.3184, 0, 0]], "relaxed_in": "r²SCAN", "starting_structure": "a calculated one from the Alexandria database"}, "ground_state": {"method": "r²SCAN", "program": "dft", "energy_above_hull_meV_per_atom": 72, "magnetic_order": "none"}, "notes_on_the_results": {"notes": ["Every transition is moved up by 0.40 eV, which makes the least direct gap 5.70 eV, as in HSE06. The band gap in HSE06 is 5.61 eV, and without phonons nothing is absorbed between the two.", "The transition across r²SCAN's least direct gap, at a point near k = (0.76, 0, 0), is allowed: its Kane energy 2|p|²/m is 2.19 eV, as a mean over polarisations.", "Up to 13 eV, the mean ε₂, smoothed by 0.1 eV, has 8 peaks, of which the lowest in energy and the most prominent are 4.5 at 6.0 eV, 7.0 at 6.5 eV, 1.6 at 8.9 eV and 1.8 at 10.2 eV.", "Spin–orbit coupling, which is left out, narrows the least direct gap by 0.13 eV, and may move the onsets by as much."]}, "run_times": {"this_property": ["HSE06 single point with band energies, 2 runs (10 atoms, 3×3×3 k-mesh): 10 s (bands at 5 k-points) and 10 s (bands at 1 k-point) on 16 vCPUs (Intel Xeon).", "r²SCAN single point with independent-particle optics (10 atoms, 5×5×5 k-mesh, 82 bands, k·p interpolation between the k-points): 25 s on 4 vCPUs (Intel Xeon).", "r²SCAN single point with independent-particle optics (10 atoms, 5×5×5 k-mesh, 1 k-point for the optics, 24 empty bands): 11 s on 4 vCPUs (Intel Xeon).", "Together these used 7.7 vCPU-minutes."]}}